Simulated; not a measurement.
{"formula": "GdTeI", "space_group": "Pmmn", "property": "band gap", "method": {"name": "HSE06, without phonons or spin–orbit coupling, but for the values that name the coupling", "program": "dft", "known_error": "In our tests on 150 semiconductors to which it gave 1 to 4 eV, HSE06 missed the measured gap by 0.3 eV on average, and was up to about 1 eV too narrow in ionic ones."}, "notes": ["Whether the gap is direct is judged in the zone of the magnetic cell, which is twice as large as the crystal's primitive cell and folds its bands.", "That is with the moments along c, and is only an estimate, since a magnet's band edges may be other states in the two methods.", "The remaining notes are on the crystal's structure and ground state.", "r²SCAN+rVV10 can choose the wrong magnetic order, or give one to a crystal that really has none."], "caution": "The crystal's structure or ground state is in some doubt; see the notes after the results.", "structure": {"origin_choice": 2, "cell": {"a": 4.377, "b": 6.143, "c": 8.677}, "sites": [["Gd", "2a", 0.25, 0.25, 0.1372], ["Te", "2b", 0.25, 0.75, 0.1166], ["I", "2b", 0.25, 0.75, 0.6164]], "relaxed_in": "r²SCAN+rVV10", "starting_structure": "a calculated one, made by putting other elements into a structure from the Materials Project or the Crystallography Open Database and relaxing it with the learned potential PET-OMat"}, "values": {"band_gap_eV": 2.12, "gap_type": "indirect", "least_direct_gap_eV": 2.15, "band_gap_with_spin_orbit_eV": 1.88}, "ground_state": {"method": "r²SCAN+rVV10", "program": "dft", "energy_above_hull_meV_per_atom": 6, "band_gap_eV": 1.74, "band_gap_with_spin_orbit_eV": 1.5, "magnetic_order": "antiferromagnetic"}, "notes_on_the_results": {"notes": ["The gap with spin–orbit coupling is HSE06's, less the 0.24 eV that the coupling takes from the gap in r²SCAN+rVV10 on this structure.", "The remaining notes are on the crystal's structure and ground state.", "The crystal's relaxation moved far from the starting structure."]}, "run_times": {"this_property": ["HSE06 single point with band energies (12 atoms, 3×3×3 k-mesh, bands at 8 k-points, spin-polarised): 2.0 min on 16 vCPUs (Intel Xeon).", "PBEsol+U single point (12 atoms, 8 k-points, spin-polarised): 7 s on 4 vCPUs (Intel Xeon 6975P-C).", "HSE06 single point (12 atoms, 3×3×3 k-mesh, spin-polarised): 12 min on 16 vCPUs (Intel Xeon).", "Together these used 3.8 vCPU-hours."]}}